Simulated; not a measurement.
{"formula": "AgF2", "space_group": "Cmce", "property": "Bader charges", "method": {"name": "r²SCAN, with Bader's analysis of the density", "program": "our DFT code", "known_error": "In our tests on over 100 crystals, our DFT code's and VASP's mean charges of an element differed by 0.01 e in the median, and by about 0.3 e at most, in perchlorates, where our DFT code's match a calculation with all the electrons."}, "notes": ["A Bader charge is not an oxidation state: in a salt it's usually smaller, and in an alloy it also counts how the atoms share the space.", "Our own script averages the atoms' charges, and gives any maximum of the density on a bond between two like atoms of a non-metal or metalloid to those atoms.", "The remaining notes are on the crystal's structure and ground state.", "r²SCAN can choose the wrong magnetic order, or give one to a crystal that really has none."], "caution": "The crystal's structure or ground state is in some doubt; see the notes after the results.", "structure": {"cell": {"a": 5.654, "b": 5.721, "c": 5.174}, "sites": [["Ag", "4a", 0, 0, 0], ["F", "8e", 0.25, 0.1473, 0.25]], "relaxed_in": "r²SCAN", "starting_structure": "a calculated one from the Materials Project"}, "values": {"mean_charges_e": {"Ag": 1.29, "F": -0.64}, "mean_basin_volumes_Å3": {"Ag": 15.5, "F": 13.2}}, "ground_state": {"method": "r²SCAN", "program": "our DFT code", "energy_above_hull_meV_per_atom": 0, "magnetic_order": "antiferromagnetic"}, "notes_on_the_results": {"notes": ["The remaining notes are on the crystal's structure and ground state.", "The crystal's relaxation began in space group P2_1/c with 6 atoms in the primitive cell, and ended within 0.03 Å of the higher symmetry of space group Cmce.", "Without a U, the gap in r²SCAN of a compound with moments on an open d shell can be several times too narrow."]}, "run_times": {"this_property": ["Our DFT code, r²SCAN single point with Bader charges (6 atoms, 450 k-points, spin-polarised): 26 s on 16 vCPUs (AMD EPYC)."]}}